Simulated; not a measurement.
{"material": "amorphous SiO₂/largely crystalline HfO₂ with an oxide layer of 75% Al and 25% Ac", "family": "dipole layers between amorphous silica and largely crystalline hafnia", "design": {"dopant": "Ac", "codopant": "Al", "share": 75}, "added_cations_1e14_per_cm2": {"Ac": 1.81, "Al": 5.44}, "method": "Learned potentials made this structure. NEP89 quenched the two films, and PET-MAD relaxed them, and then, with every mass set to 25 u, melted the middle of the stack at 5000 K, held it at 3200 K for 4.5 ps, cooled it to 1400 K in 9 ps and then to 100 K, and relaxed it. r²SCAN at 500 eV (PAW, Γ point, dipole correction) then relaxed it for up to 12 steps, towards 0.12 eV/Å. Atoms tagged 0 stayed where the potentials put them, and those tagged 2 moved as one body. The undoped stacks' and crystalline oxides' values were calculated beforehand in the DFT code, with the same PAW files. A threshold shift is the vacuum step of a blank, which is the same stack with a layer of HfO₂, less this stack's.", "check_against_measurements": "This method missed its check: for six elements, differences between mean shifts were 0.32 V off, where 0.25 was allowed and predicting no change gives 0.44. That supports a large change's direction, and not its size. The other quantities are unchecked. No measured shift was compared for Ac. Measured with Al alone, in other stacks: +40 mV for each 10¹⁴/cm² (Suarez-Segovia et al., IEEE Electron Device Letters), and +0.12 V for 0.56 nm of its oxide (Zheng et al., IEEE Transactions on Electron Devices, 2022).", "limits": "There is no silicon channel, gate metal or fixed charge, and the layer was put at the interface by hand. The potentials have no explicit long-range electrostatics. PET-MAD's energies favour large dipoles more than r²SCAN's do, so it probably exaggerates differences between layers. The slab's free faces can set its gap. The melt's height is fixed by an assumed volume for each oxide, which the added thickness mostly repeats.", "note": "This is one small glass. Its step scatters from glass to glass by 0.6 to 1.2 V, depending on the layer, so only the mean of many is a prediction. A state's shares are as the DFT code divides it among the atoms, and another division would give other shares.", "zero_of_the_shifts": "The blank only adds HfO₂ to HfO₂, which should shift nothing, yet its vacuum step lies 0.26 ± 0.05 V from that of the stack with no layer, for an unknown cause. So the zero of these shifts is unsure by about that much, and those from the blank were mostly more negative than the measured ones. This layer's mean shift is negative from the blank and positive from the stack with no layer, so the calculation doesn't show which way it moves a threshold.", "threshold_shift_of_all_cells_V": {"mean": -0.082, "standard_error": 0.082, "cells": 128, "mean_from_the_stack_with_no_layer": 0.183}, "r2SCAN": {"vacuum_step_hafnia_less_silica_eV": -1.761, "slab_gap_eV": 3.703, "highest_filled_state_shares": {"O": 0.92, "Si": 0.03, "Hf": 0.0, "Al": 0.01, "Ac": 0.04}, "lowest_empty_state_shares": {"O": 0.39, "Si": 0.0, "Hf": 0.61, "Al": 0.0, "Ac": 0.0}, "threshold_shift_V": 0.616, "largest_force_left_eV_per_angstrom": 0.101, "dopants": {"Ac": {"effective_coordination_number": 6.04, "oxygen_bond_angstrom": 2.534, "share_of_its_oxygens_on_Si": 0.67, "share_of_its_oxygens_on_Hf": 0.5}, "Al": {"effective_coordination_number": 4.29, "oxygen_bond_angstrom": 1.782, "share_of_its_oxygens_on_Si": 0.26, "share_of_its_oxygens_on_Hf": 0.63}}, "Si_O_Si_bridges": 43, "oxygens_on_one_Si": 10, "O_O_bonds": 0}, "structure_from_the_learned_potentials": {"cell_angstrom": [10.5, 10.5, 29.0], "elements": "O O O O O O O O O Si O O Si Si O Si Si Si O O O O O O O Si O O O O O Si O O O O O O O O O O Si Si Si O Si O O O Si O O O Si Si O O Si Si Si O Si O Si Si O O Si O Si Si O Hf O O Hf Hf Hf O O Hf Hf O O O O Hf O O O O Hf Hf Hf Hf Hf O O O O Hf Hf O O O Hf O Hf O O O Hf Hf O O Hf O O Hf O Hf O O O Hf Hf O O O O O O Hf O O O O O O O O O O O Al O Ac Al O O O O O Ac O Al Al Al O O O O Al", "tags": "01101110110101000101001000100111001000011100110111111101000100000100111121112212122111121122111111222112222212221121222222121221111122122212111111111111111111111111", "positions_angstrom": [[2.528, 2.356, 7.93], [3.016, 8.58, 10.493], [9.815, 0.41, 10.798], [9.384, 2.866, 5.657], [6.003, 0.654, 13.437], [2.769, 4.945, 13.259], [9.554, 2.992, 11.348], [5.701, 1.542, 8.316], [4.946, 1.833, 11.059], [1.645, 7.782, 10.129], [9.777, 0.232, 5.927], [1.669, 6.596, 11.324], [1.121, 2.605, 8.704], [0.074, 1.726, 11.382], [4.651, 5.591, 5.388], [5.046, 5.304, 8.542], [5.757, 1.38, 6.703], [9.526, 9.59, 9.966], [10.267, 6.33, 7.743], [7.483, 4.774, 11.516], [6.161, 8.542, 8.045], [0.676, 4.146, 8.548], [4.074, 6.993, 12.196], [8.3, 8.687, 6.376], [2.06, 7.514, 8.528], [2.782, 2.344, 6.312], [4.316, 2.804, 13.486], [6.246, 7.569, 5.602], [6.214, 5.723, 7.51], [0.512, 1.433, 12.894], [0.222, 8.514, 10.292], [2.574, 6.462, 12.697], [2.756, 3.814, 5.624], [6.211, 10.37, 6.228], [7.303, 2.409, 10.28], [10.495, 1.789, 7.863], [9.468, 9.701, 8.382], [2.093, 6.323, 6.218], [4.251, 1.66, 6.09], [5.594, 8.584, 10.664], [1.21, 2.114, 10.252], [7.233, 6.768, 9.677], [6.706, 8.83, 6.548], [8.045, 3.649, 6.244], [4.311, 7.62, 10.683], [7.51, 2.824, 13.043], [3.29, 5.213, 6.206], [8.974, 6.782, 14.319], [2.514, 3.486, 15.539], [4.545, 6.446, 9.604], [4.726, 1.381, 12.653], [5.411, 3.958, 9.39], [7.968, 9.205, 10.195], [2.229, 7.432, 13.967], [1.117, 7.121, 7.257], [7.962, 3.159, 11.568], [1.428, 1.684, 5.663], [7.371, 4.934, 5.416], [9.78, 4.975, 8.509], [3.522, 3.95, 14.32], [6.162, 5.963, 5.905], [6.855, 2.518, 6.267], [9.676, 9.382, 6.811], [8.59, 4.231, 7.684], [10.389, 1.69, 6.231], [6.778, 8.328, 9.567], [3.717, 4.89, 7.736], [0.492, 8.458, 6.566], [8.17, 6.051, 10.786], [9.419, 5.432, 9.993], [5.771, 2.4, 9.741], [8.021, 7.652, 13.351], [3.558, 9.137, 23.612], [3.546, 4.402, 17.368], [10.264, 0.169, 19.885], [3.529, 8.1, 19.628], [1.809, 2.737, 23.182], [1.81, 7.986, 23.18], [1.537, 8.32, 15.716], [7.061, 6.696, 23.549], [3.727, 2.816, 18.809], [3.558, 5.322, 22.082], [5.31, 7.985, 23.181], [0.08, 2.727, 19.912], [8.744, 0.489, 17.639], [5.372, 5.075, 17.999], [7.062, 5.948, 19.876], [0.063, 0.072, 22.081], [8.417, 8.502, 18.522], [1.715, 8.472, 17.874], [0.057, 3.887, 23.606], [5.308, 9.452, 21.792], [1.916, 1.866, 19.401], [5.336, 1.632, 19.494], [5.166, 6.647, 19.42], [10.388, 9.424, 18.276], [7.384, 4.349, 17.755], [5.576, 8.255, 18.219], [0.06, 6.698, 23.548], [3.561, 1.447, 23.554], [1.81, 4.201, 21.79], [6.884, 9.696, 17.719], [3.498, 9.567, 18.2], [8.812, 9.456, 21.788], [1.812, 1.474, 21.6], [8.813, 6.727, 21.594], [8.809, 2.735, 23.175], [0.06, 9.139, 23.606], [8.789, 1.615, 19.477], [7.057, 3.886, 23.601], [5.306, 1.473, 21.594], [7.061, 1.446, 23.545], [8.953, 6.865, 19.554], [1.92, 6.876, 19.384], [5.309, 6.724, 21.597], [9.166, 2.988, 17.925], [5.308, 2.736, 23.175], [8.809, 4.204, 21.787], [8.815, 1.476, 21.592], [0.059, 5.321, 22.08], [1.812, 6.723, 21.597], [7.06, 0.069, 22.079], [0.144, 8.012, 19.698], [3.56, 3.888, 23.608], [10.479, 5.059, 15.89], [7.058, 5.321, 22.08], [3.56, 0.07, 22.086], [0.307, 5.487, 19.944], [7.365, 3.038, 16.218], [6.685, 9.753, 15.76], [3.516, 5.536, 19.959], [3.554, 0.438, 19.949], [1.812, 9.45, 21.788], [8.811, 7.988, 23.177], [7.057, 0.312, 19.845], [3.559, 6.696, 23.552], [0.06, 1.446, 23.552], [5.307, 4.202, 21.786], [1.727, 0.415, 18.107], [7.06, 9.137, 23.605], [6.937, 2.861, 19.266], [2.563, 6.038, 17.585], [10.208, 7.832, 16.606], [9.122, 5.355, 18.293], [8.551, 7.135, 11.882], [0.856, 3.636, 16.145], [4.557, 4.696, 15.359], [4.682, 8.946, 14.063], [9.342, 6.37, 15.981], [5.192, 0.4, 17.911], [3.649, 0.225, 12.875], [3.438, 9.058, 16.171], [8.768, 0.92, 14.881], [0.833, 9.969, 15.101], [6.86, 4.735, 14.296], [7.664, 5.778, 16.35], [0.029, 0.907, 14.476], [10.401, 4.119, 18.789], [7.419, 0.039, 14.297], [6.482, 7.174, 13.636], [8.106, 9.244, 13.378], [0.049, 2.167, 15.771], [1.413, 3.589, 17.898], [8.827, 1.944, 16.382]]}, "structure_after_r2SCAN": {"cell_angstrom": [10.5, 10.5, 29.0], "elements": "O O O O O O O O O Si O O Si Si O Si Si Si O O O O O O O Si O O O O O Si O O O O O O O O O O Si Si Si O Si O O O Si O O O Si Si O O Si Si Si O Si O Si Si O O Si O Si Si O Hf O O Hf Hf Hf O O Hf Hf O O O O Hf O O O O Hf Hf Hf Hf Hf O O O O Hf Hf O O O Hf O Hf O O O Hf Hf O O Hf O O Hf O Hf O O O Hf Hf O O O O O O Hf O O O O O O O O O O O Al O Ac Al O O O O O Ac O Al Al Al O O O O Al", "tags": "01101110110101000101001000100111001000011100110111111101000100000100111121112212122111121122111111222112222212221121222222121221111122122212111111111111111111111111", "positions_angstrom": [[2.528, 2.356, 7.93], [2.999, 8.6, 10.501], [9.749, 0.482, 10.724], [9.384, 2.866, 5.657], [5.899, 0.681, 12.974], [2.54, 4.876, 12.959], [9.577, 2.979, 11.403], [5.701, 1.542, 8.316], [4.798, 1.914, 10.855], [1.618, 7.835, 10.086], [9.777, 0.232, 5.927], [1.607, 6.584, 11.162], [1.121, 2.605, 8.704], [0.092, 1.701, 11.368], [4.651, 5.591, 5.388], [5.046, 5.304, 8.542], [5.757, 1.38, 6.703], [9.493, 9.624, 9.961], [10.267, 6.33, 7.743], [7.538, 4.784, 11.443], [6.161, 8.542, 8.045], [0.676, 4.146, 8.548], [4.038, 6.892, 12.107], [8.3, 8.687, 6.376], [2.06, 7.514, 8.528], [2.782, 2.344, 6.312], [4.302, 2.909, 13.269], [6.246, 7.569, 5.602], [6.214, 5.723, 7.51], [0.573, 1.283, 12.833], [0.225, 8.598, 10.29], [2.471, 6.436, 12.534], [2.756, 3.814, 5.624], [6.211, 10.37, 6.228], [7.31, 2.406, 10.222], [10.495, 1.789, 7.863], [9.468, 9.701, 8.382], [2.093, 6.323, 6.218], [4.251, 1.66, 6.09], [5.557, 8.58, 10.657], [1.221, 2.114, 10.247], [7.256, 6.793, 9.727], [6.706, 8.83, 6.548], [8.045, 3.649, 6.244], [4.278, 7.609, 10.632], [7.386, 2.802, 12.919], [3.29, 5.213, 6.206], [9.294, 7.557, 14.35], [2.451, 3.506, 15.266], [4.542, 6.475, 9.543], [4.574, 1.456, 12.416], [5.466, 4.002, 9.383], [7.939, 9.229, 10.175], [2.121, 7.421, 13.766], [1.117, 7.121, 7.257], [7.975, 3.151, 11.504], [1.428, 1.684, 5.663], [7.371, 4.934, 5.416], [9.78, 4.975, 8.509], [3.378, 3.993, 14.035], [6.162, 5.963, 5.905], [6.855, 2.518, 6.267], [9.676, 9.382, 6.811], [8.59, 4.231, 7.684], [10.389, 1.69, 6.231], [6.761, 8.334, 9.572], [3.717, 4.89, 7.736], [0.492, 8.458, 6.566], [8.254, 6.089, 10.788], [9.467, 5.43, 9.99], [5.78, 2.435, 9.678], [8.209, 7.929, 13.213], [3.489, 9.531, 22.988], [3.39, 4.844, 16.964], [10.303, 0.634, 19.222], [3.482, 8.472, 19.067], [1.74, 3.13, 22.558], [1.741, 8.379, 22.556], [1.461, 8.189, 15.559], [6.992, 7.09, 22.924], [3.66, 3.219, 18.301], [3.489, 5.715, 21.458], [5.24, 8.378, 22.556], [-0.038, 3.156, 19.406], [8.601, 0.866, 17.132], [5.269, 5.481, 17.436], [7.006, 6.361, 19.254], [-0.006, 0.465, 21.457], [8.35, 8.911, 17.881], [1.638, 8.971, 17.535], [-0.012, 4.281, 22.982], [5.239, 9.845, 21.168], [1.82, 2.25, 18.824], [5.248, 2.016, 18.891], [5.096, 7.056, 18.82], [10.27, 9.834, 17.623], [7.237, 4.678, 17.274], [5.515, 8.637, 17.648], [-0.009, 7.091, 22.924], [3.491, 1.841, 22.93], [1.741, 4.594, 21.166], [6.804, 10.084, 17.171], [3.438, 9.975, 17.64], [8.742, 9.849, 21.164], [1.742, 1.868, 20.976], [8.743, 7.12, 20.97], [8.74, 3.128, 22.551], [-0.009, 9.532, 22.982], [8.718, 2.006, 18.906], [6.987, 4.279, 22.977], [5.237, 1.866, 20.97], [6.991, 1.839, 22.921], [8.958, 7.285, 18.884], [1.765, 7.35, 18.824], [5.24, 7.117, 20.973], [9.088, 3.344, 17.374], [5.238, 3.129, 22.551], [8.74, 4.598, 21.163], [8.746, 1.869, 20.968], [-0.01, 5.714, 21.456], [1.743, 7.116, 20.973], [6.99, 0.463, 21.455], [0.026, 8.496, 19.265], [3.49, 4.282, 22.984], [10.424, 5.161, 15.319], [6.989, 5.714, 21.456], [3.49, 0.464, 21.462], [0.211, 5.913, 19.331], [7.152, 3.258, 15.825], [6.624, 9.984, 15.233], [3.387, 5.906, 19.246], [3.507, 0.82, 19.377], [1.743, 9.843, 21.164], [8.742, 8.381, 22.552], [6.963, 0.68, 19.268], [3.49, 7.089, 22.928], [-0.01, 1.84, 22.928], [5.238, 4.596, 21.162], [1.829, 0.917, 17.445], [6.991, 9.53, 22.981], [6.869, 3.24, 18.794], [2.395, 6.568, 16.878], [10.304, 7.599, 16.771], [8.986, 5.647, 17.733], [8.78, 7.104, 11.885], [0.779, 3.762, 15.723], [4.312, 4.963, 14.977], [4.684, 9.048, 13.743], [9.329, 6.454, 15.714], [5.111, 0.8, 17.301], [3.468, 0.363, 12.712], [3.269, 9.185, 15.722], [8.687, 1.125, 14.502], [0.37, 9.936, 15.41], [6.552, 4.865, 13.867], [7.612, 5.934, 15.742], [-0.056, 0.861, 14.398], [10.288, 4.498, 18.264], [7.386, 0.284, 13.781], [6.694, 7.36, 13.434], [8.187, 9.506, 12.926], [-0.022, 2.279, 15.482], [1.334, 4.01, 17.458], [8.678, 2.266, 15.886]]}, "run_times": ["melt and quench of 2 cells with the learned potential PET-MAD, 64 runs (164 atoms): 2,962 to 7,570 s each on 4 vCPUs (AMD EPYC).", "r²SCAN relaxation, 128 runs (164 atoms): 256 to 1,338 s each on 16 vCPUs (AMD EPYC, Intel Xeon).", "HSE06 single point, 4 runs (164 atoms): 573 to 1,251 s each on 16 vCPUs (AMD EPYC, Intel Xeon)."]}